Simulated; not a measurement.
{"material": "amorphous B₁O₀.₃₃N₀.₇₈ on Ge", "family": "amorphous insulators on silicon, germanium and other cubic channels", "design": {"channel": "Ge", "host": "B", "guest": null, "share": 0.5, "nitrogen": 0.7}, "what": "one periodic stack of amorphous B₁O₀.₃₃N₀.₇₈ and Ge(001), with two interfaces", "formula": "B89Ge88N77O34", "method": "A stack is periodic, with two abrupt interfaces on Ge(001), and has no native oxide, interlayer, hydrogen or fixed charge. The insulator has just enough extra anions to take the electrons of the faces' cut bonds. The insulator was melted and quenched between the faces by the learned potential PET-MAD, with every mass set to 25 u, under restraints that keep the channel whole, its back bonds free of anions, the anions apart and the film unpolarised. Then r²SCAN relaxed it for up to about eight steps at one k-point, with the channel's inner planes held, and lined up the two sides by the potentials at their atoms. The insulator's edges are medians over 6 cells of the glass alone, which PET-MAD quenched and r²SCAN relaxed. They are from PBE0 with 1/ε∞ of exact exchange, in one snapshot of PET-MAD's zero-point and 300 K vibrations. The channel's edges are HSE06's at r²SCAN's lattice, with the valence edge raised as spin–orbit coupling raises r²SCAN's. The code is our DFT code, but for the channel's lattice and spin–orbit shift and the glass's ε∞, which are VASP's.", "check_against_measurements": {"summary": "This method failed its check, against internal photoemission from one group on 12 channels and photoemission from seven groups on silicon. Between channels, a change in the insulator's conduction edge over the channel's valence edge was 0.68 eV off (root mean square), where 0.5 was allowed and predicting no change gives 0.70. A change of insulator was 0.69 eV off for electrons, against 0.64, and 0.87 for holes, against 0.92. Without silica, both were about twice as far off as predicting no change. Against internal photoemission, the conduction edges of insulators other than silica lay 0.5 eV too low on silicon, on average, and 0.5 eV too high on germanium. Barriers for holes were 0.7 eV too high on average, and Al₂O₃'s and HfO₂'s on silicon 0.9 to 2.3 eV too high. Nine of the alloy channels weren't compared, SiGe among them. The channel's gap, which the barrier for electrons subtracts, is unchecked, as are the density, the permittivity and the bonds.", "properties": {}}, "caveats": ["The potential feels no long-range field, and it sets where the ions near the interface end up, and so the interface's dipole. Melting eight pairs again in r²SCAN moved their mean barriers by up to 0.7 eV, and the standard errors leave that out.", "A stack has a gap if r²SCAN gives it over 0.3 eV at its one k-point. The others are averaged in, and the mean is unsound if they are the majority.", "By our own rule, a cell is partly crystallised if its cations' strongest Bragg peak is over half a perfect crystal's. Glassy ones have 0.15 to 0.4 of it, and some lie between.", "The hybrid's gaps of these glasses can miss those of real films by about 2 eV either way. Silica's is 9.9 eV against a measured 8.9 (Afanas'ev and Stesmans, 2000)."], "this_stack": {"electron_barrier_ev": null, "hole_barrier_ev": null, "r2scan_gap_at_one_k_point_ev": 0.028}, "mean_of_all_stacks": {"electron_barrier_ev": null, "hole_barrier_ev": null, "percent_with_a_gap": 0.0}, "partly_crystallised": false, "strongest_bragg_peak_of_the_cations": 0.113, "mean_atom_of_the_channel_faces": {"bonds_to_insulator_anions": 1.562, "bonds_to_insulator_cations": 0.062, "bonds_along_the_face": 0.25, "share_with_under_four_bonds": 0.188}, "largest_force_left_ev_angstrom": 0.325, "quench_ps": 13.8, "structure_from_learned_potential": {"lattice_angstrom": [[11.361, 0.0, 0.0], [0.0, 11.361, 0.0], [0.0, 0.0, 34.664]], "sites_fractional": [["Ge", 0.9913, 0.9904, 0.4133], ["Ge", 0.3052, 0.2867, 0.4114], ["Ge", 0.9758, 0.4631, 0.4148], ["Ge", 0.3084, 0.7835, 0.4194], ["Ge", 0.5482, 0.0542, 0.4092], ["Ge", 0.7587, 0.2805, 0.3953], ["Ge", 0.5107, 0.4781, 0.4022], ["Ge", 0.7985, 0.7489, 0.4142], ["Ge", 0.1358, 0.3742, 0.3735], ["Ge", 0.384, 0.1284, 0.3696], ["Ge", 0.1377, 0.8669, 0.3757], ["Ge", 0.3804, 0.6315, 0.3722], ["Ge", 0.6264, 0.3806, 0.354], ["Ge", 0.8867, 0.1275, 0.3685], ["Ge", 0.6392, 0.8723, 0.3766], ["Ge", 0.9029, 0.6235, 0.367], ["Ge", 0.0109, 0.2537, 0.3288], ["Ge", 0.249, 0.9997, 0.3311], ["Ge", 0.0133, 0.7593, 0.3274], ["Ge", 0.252, 0.5071, 0.3302], ["Ge", 0.4963, 0.2461, 0.3239], ["Ge", 0.7527, 0.9998, 0.33], ["Ge", 0.5062, 0.7538, 0.3308], ["Ge", 0.7619, 0.5144, 0.325], ["Ge", 0.125, 0.125, 0.2868], ["Ge", 0.375, 0.375, 0.2868], ["Ge", 0.125, 0.625, 0.2868], ["Ge", 0.375, 0.875, 0.2868], ["Ge", 0.625, 0.125, 0.2868], ["Ge", 0.875, 0.375, 0.2868], ["Ge", 0.625, 0.625, 0.2868], ["Ge", 0.875, 0.875, 0.2868], ["Ge", 0.0, 0.0, 0.2458], ["Ge", 0.25, 0.25, 0.2458], ["Ge", 0.0, 0.5, 0.2458], ["Ge", 0.25, 0.75, 0.2458], ["Ge", 0.5, 0.0, 0.2458], ["Ge", 0.75, 0.25, 0.2458], ["Ge", 0.5, 0.5, 0.2458], ["Ge", 0.75, 0.75, 0.2458], ["Ge", 0.125, 0.375, 0.2048], ["Ge", 0.375, 0.125, 0.2048], ["Ge", 0.125, 0.875, 0.2048], ["Ge", 0.375, 0.625, 0.2048], ["Ge", 0.625, 0.375, 0.2048], ["Ge", 0.875, 0.125, 0.2048], ["Ge", 0.625, 0.875, 0.2048], ["Ge", 0.875, 0.625, 0.2048], ["Ge", 0.0, 0.25, 0.1639], ["Ge", 0.25, 0.0, 0.1639], ["Ge", 0.0, 0.75, 0.1639], ["Ge", 0.25, 0.5, 0.1639], ["Ge", 0.5, 0.25, 0.1639], ["Ge", 0.75, 0.0, 0.1639], ["Ge", 0.5, 0.75, 0.1639], ["Ge", 0.75, 0.5, 0.1639], ["Ge", 0.125, 0.125, 0.1229], ["Ge", 0.375, 0.375, 0.1229], ["Ge", 0.125, 0.625, 0.1229], ["Ge", 0.375, 0.875, 0.1229], ["Ge", 0.625, 0.125, 0.1229], ["Ge", 0.875, 0.375, 0.1229], ["Ge", 0.625, 0.625, 0.1229], ["Ge", 0.875, 0.875, 0.1229], ["Ge", 0.0068, 0.9978, 0.0832], ["Ge", 0.2447, 0.2563, 0.0837], ["Ge", 0.999, 0.5058, 0.0799], ["Ge", 0.255, 0.738, 0.0808], ["Ge", 0.4928, 0.0121, 0.0851], ["Ge", 0.7592, 0.2438, 0.0809], ["Ge", 0.5129, 0.4962, 0.0782], ["Ge", 0.7301, 0.7656, 0.0813], ["Ge", 0.1429, 0.3903, 0.0401], ["Ge", 0.3769, 0.1432, 0.0445], ["Ge", 0.1235, 0.8643, 0.043], ["Ge", 0.3962, 0.635, 0.0355], ["Ge", 0.6496, 0.3698, 0.0368], ["Ge", 0.8944, 0.1257, 0.0403], ["Ge", 0.6031, 0.9325, 0.031], ["Ge", 0.8614, 0.6374, 0.0438], ["Ge", 0.0492, 0.2387, 0.0009], ["Ge", 0.2862, 0.9692, 0.015], ["Ge", 0.9578, 0.7841, 0.0042], ["Ge", 0.3134, 0.4678, 0.9983], ["Ge", 0.5239, 0.2394, 0.9979], ["Ge", 0.8117, 0.9481, 0.0082], ["Ge", 0.4439, 0.8217, 0.998], ["Ge", 0.7801, 0.5036, 0.993], ["O", 0.2244, 0.2403, 0.4526], ["B", 0.0086, 0.355, 0.8684], ["N", 0.9207, 0.4773, 0.9615], ["N", 0.918, 0.3701, 0.8974], ["N", 0.0571, 0.8192, 0.8947], ["B", 0.6177, 0.1812, 0.4582], ["N", 0.1116, 0.2886, 0.8795], ["B", 0.8472, 0.7509, 0.6166], ["N", 0.759, 0.0154, 0.9626], ["B", 0.3909, 0.5896, 0.9058], ["O", 0.5923, 0.715, 0.9273], ["N", 0.8119, 0.6889, 0.6518], ["B", 0.219, 0.0403, 0.7265], ["N", 0.373, 0.022, 0.8992], ["B", 0.5332, 0.092, 0.6251], ["B", 0.2951, 0.7415, 0.6417], ["O", 0.9414, 0.2516, 0.6061], ["N", 0.485, 0.3676, 0.5604], ["B", 0.5707, 0.557, 0.4723], ["N", 0.1251, 0.9595, 0.7334], ["N", 0.5998, 0.2382, 0.7923], ["B", 0.2367, 0.3036, 0.4857], ["B", 0.9589, 0.0274, 0.8196], ["B", 0.4209, 0.0999, 0.7312], ["N", 0.5323, 0.0858, 0.4625], ["N", 0.6737, 0.5099, 0.7568], ["N", 0.6657, 0.777, 0.5292], ["N", 0.9026, 0.9269, 0.7332], ["B", 0.2151, 0.287, 0.8547], ["B", 0.7716, 0.5703, 0.6514], ["O", 0.024, 0.9079, 0.4932], ["N", 0.6438, 0.0572, 0.6465], ["N", 0.914, 0.0053, 0.9045], ["B", 0.545, 0.5225, 0.7695], ["B", 0.7349, 0.122, 0.6682], ["N", 0.5127, 0.3327, 0.8453], ["N", 0.1644, 0.4354, 0.6303], ["N", 0.8869, 0.8735, 0.4362], ["B", 0.716, 0.4062, 0.6068], ["N", 0.2548, 0.3427, 0.5657], ["B", 0.3239, 0.9627, 0.6169], ["N", 0.6323, 0.5592, 0.5517], ["O", 0.3039, 0.5326, 0.6004], ["B", 0.8017, 0.3972, 0.8826], ["B", 0.4681, 0.8875, 0.8094], ["B", 0.9356, 0.6158, 0.4691], ["B", 0.208, 0.5644, 0.7641], ["N", 0.0544, 0.2661, 0.6673], ["B", 0.8583, 0.0946, 0.8785], ["O", 0.1658, 0.7844, 0.8307], ["B", 0.7533, 0.5143, 0.436], ["B", 0.8201, 0.6051, 0.8588], ["B", 0.366, 0.9535, 0.9361], ["N", 0.6257, 0.5305, 0.4352], ["B", 0.6977, 0.2324, 0.9177], ["O", 0.2155, 0.5657, 0.7241], ["B", 0.2376, 0.5401, 0.6341], ["N", 0.063, 0.5946, 0.9142], ["N", 0.8187, 0.4106, 0.4228], ["B", 0.3989, 0.6903, 0.7844], ["N", 0.5129, 0.6494, 0.7751], ["N", 0.6554, 0.0343, 0.5176], ["O", 0.2518, 0.6675, 0.4526], ["B", 0.4527, 0.9601, 0.8712], ["B", 0.7886, 0.7602, 0.8224], ["N", 0.5245, 0.46, 0.4963], ["B", 0.9865, 0.9234, 0.8887], ["O", 0.2101, 0.3511, 0.8215], ["B", 0.0946, 0.8359, 0.8549], ["B", 0.8692, 0.1502, 0.7031], ["B", 0.9421, 0.8408, 0.4714], ["N", 0.9249, 0.8477, 0.6165], ["B", 0.4275, 0.2983, 0.8727], ["O", 0.2247, 0.7757, 0.7131], ["O", 0.4974, 0.1942, 0.6062], ["B", 0.1072, 0.0156, 0.5983], ["N", 0.2823, 0.9959, 0.9627], ["B", 0.5505, 0.4577, 0.5378], ["N", 0.4842, 0.5285, 0.9268], ["N", 0.6356, 0.2071, 0.9525], ["B", 0.1067, 0.4726, 0.4915], ["N", 0.9774, 0.7084, 0.957], ["B", 0.2077, 0.093, 0.9611], ["B", 0.6541, 0.9215, 0.6574], ["N", 0.4434, 0.0011, 0.6235], ["O", 0.1821, 0.5571, 0.5056], ["N", 0.8108, 0.9234, 0.5608], ["B", 0.9089, 0.9362, 0.5898], ["N", 0.4365, 0.8544, 0.9459], ["N", 0.7643, 0.0812, 0.7077], ["B", 0.2891, 0.2271, 0.699], ["B", 0.2416, 0.4253, 0.5961], ["N", 0.746, 0.8798, 0.6847], ["B", 0.436, 0.3862, 0.4772], ["B", 0.6876, 0.9303, 0.7999], ["N", 0.2776, 0.6439, 0.7868], ["B", 0.2625, 0.7508, 0.8094], ["N", 0.5885, 0.0762, 0.0032], ["N", 0.0026, 0.4082, 0.8302], ["N", 0.9812, 0.1288, 0.7195], ["O", 0.3356, 0.0145, 0.7343], ["B", 0.8172, 0.0441, 0.9291], ["N", 0.6931, 0.0548, 0.7934], ["B", 0.7984, 0.7634, 0.6851], ["B", 0.5998, 0.1239, 0.7754], ["B", 0.5965, 0.7892, 0.4947], ["B", 0.0749, 0.1858, 0.7001], ["O", 0.0412, 0.7652, 0.744], ["N", 0.8058, 0.4882, 0.8521], ["N", 0.2811, 0.5278, 0.899], ["N", 0.1296, 0.3501, 0.504], ["N", 0.4185, 0.383, 0.4351], ["B", 0.8005, 0.9606, 0.7107], ["B", 0.9555, 0.3742, 0.937], ["B", 0.9806, 0.581, 0.9484], ["O", 0.127, 0.4882, 0.7787], ["N", 0.6691, 0.3101, 0.5963], ["O", 0.5238, 0.0784, 0.7496], ["O", 0.5218, 0.8699, 0.8827], ["N", 0.9695, 0.7248, 0.4872], ["B", 0.5156, 0.335, 0.8016], ["N", 0.2478, 0.6436, 0.6591], ["O", 0.8701, 0.5255, 0.7868], ["N", 0.4775, 0.4274, 0.7798], ["B", 0.94, 0.2459, 0.6457], ["B", 0.2086, 0.6632, 0.4884], ["O", 0.6822, 0.5497, 0.9563], ["O", 0.2642, 0.3202, 0.6757], ["N", 0.1936, 0.1556, 0.7114], ["B", 0.7571, 0.1329, 0.8183], ["B", 0.8965, 0.4721, 0.8204], ["N", 0.0428, 0.2883, 0.9483], ["O", 0.4025, 0.7036, 0.8958], ["B", 0.0382, 0.7222, 0.9205], ["N", 0.3195, 0.2229, 0.866], ["B", 0.6056, 0.7319, 0.786], ["B", 0.7081, 0.1511, 0.5149], ["N", 0.8207, 0.6178, 0.4498], ["N", 0.0107, 0.5111, 0.4656], ["N", 0.3762, 0.8036, 0.8033], ["B", 0.549, 0.2904, 0.5887], ["B", 0.7219, 0.597, 0.5813], ["O", 0.5525, 0.8834, 0.4767], ["O", 0.4429, 0.3182, 0.9115], ["N", 0.7776, 0.1411, 0.9057], ["B", 0.7583, 0.5754, 0.7795], ["O", 0.8531, 0.7248, 0.719], ["B", 0.4737, 0.8796, 0.6326], ["B", 0.6336, 0.307, 0.8548], ["N", 0.1495, 0.1213, 0.9946], ["B", 0.5872, 0.5995, 0.9372], ["B", 0.4922, 0.7827, 0.9128], ["N", 0.738, 0.5052, 0.6838], ["B", 0.7611, 0.0185, 0.5414], ["N", 0.3476, 0.8326, 0.627], ["B", 0.2259, 0.6609, 0.7011], ["B", 0.3662, 0.3446, 0.5438], ["B", 0.1151, 0.4161, 0.8094], ["N", 0.5836, 0.856, 0.7943], ["N", 0.7807, 0.711, 0.5819], ["N", 0.8685, 0.1002, 0.838], ["B", 0.9949, 0.1744, 0.5819], ["N", 0.7232, 0.6872, 0.7947], ["N", 0.7549, 0.5182, 0.6126], ["B", 0.1745, 0.5576, 0.9054], ["N", 0.8393, 0.2076, 0.6666], ["N", 0.6873, 0.2413, 0.8225], ["O", 0.0728, 0.2224, 0.556], ["N", 0.6971, 0.3346, 0.8907], ["B", 0.4564, 0.4068, 0.9378], ["N", 0.3529, 0.3271, 0.5024], ["N", 0.5599, 0.6679, 0.4899], ["B", 0.707, 0.5008, 0.7189], ["O", 0.803, 0.1373, 0.5397], ["O", 0.4022, 0.2012, 0.7104], ["O", 0.0018, 0.0344, 0.7856], ["N", 0.43, 0.3729, 0.9778], ["B", 0.7535, 0.808, 0.5569], ["N", 0.9941, 0.0435, 0.5875], ["O", 0.4498, 0.9866, 0.8324], ["B", 0.1173, 0.245, 0.9182], ["B", 0.1464, 0.3076, 0.5436], ["B", 0.0688, 0.7953, 0.5013], ["B", 0.3086, 0.1286, 0.8936], ["B", 0.9301, 0.8055, 0.7337], ["B", 0.0008, 0.0136, 0.7425], ["B", 0.619, 0.6584, 0.5273], ["N", 0.8458, 0.7164, 0.856], ["B", 0.1555, 0.3384, 0.6578], ["O", 0.1808, 0.7654, 0.5092], ["B", 0.6617, 0.0954, 0.9711], ["O", 0.7866, 0.8796, 0.8158], ["N", 0.646, 0.1908, 0.4189], ["O", 0.6789, 0.2339, 0.4885], ["N", 0.2158, 0.0069, 0.6073], ["O", 0.0227, 0.9437, 0.8483], ["B", 0.5777, 0.9975, 0.4878], ["O", 0.2068, 0.1547, 0.9235], ["N", 0.5771, 0.8341, 0.6444], ["B", 0.1328, 0.8355, 0.7313]]}, "structure_after_r2scan": {"lattice_angstrom": [[11.361, 0.0, 0.0], [0.0, 11.361, 0.0], [0.0, 0.0, 34.664]], "sites_fractional": [["Ge", 0.9736, 0.9602, 0.3994], ["Ge", 0.2795, 0.2768, 0.4084], ["Ge", 0.9572, 0.4575, 0.4139], ["Ge", 0.3, 0.757, 0.4265], ["Ge", 0.5346, 0.048, 0.4078], ["Ge", 0.7426, 0.2718, 0.3974], ["Ge", 0.4956, 0.4605, 0.4022], ["Ge", 0.7798, 0.7413, 0.4114], ["Ge", 0.1224, 0.3753, 0.3715], ["Ge", 0.3728, 0.1232, 0.3686], ["Ge", 0.1444, 0.8512, 0.3748], ["Ge", 0.3761, 0.6226, 0.3732], ["Ge", 0.6195, 0.3718, 0.3538], ["Ge", 0.8771, 0.1285, 0.3679], ["Ge", 0.6262, 0.8696, 0.3755], ["Ge", 0.8902, 0.6176, 0.3668], ["Ge", 0.0056, 0.25, 0.3277], ["Ge", 0.2448, 0.9941, 0.3296], ["Ge", 0.0045, 0.7534, 0.3277], ["Ge", 0.2484, 0.505, 0.3297], ["Ge", 0.4888, 0.2396, 0.3233], ["Ge", 0.7473, 0.9939, 0.3296], ["Ge", 0.4992, 0.7472, 0.3304], ["Ge", 0.755, 0.508, 0.3248], ["Ge", 0.125, 0.125, 0.2868], ["Ge", 0.375, 0.375, 0.2868], ["Ge", 0.125, 0.625, 0.2868], ["Ge", 0.375, 0.875, 0.2868], ["Ge", 0.625, 0.125, 0.2868], ["Ge", 0.875, 0.375, 0.2868], ["Ge", 0.625, 0.625, 0.2868], ["Ge", 0.875, 0.875, 0.2868], ["Ge", 0.0, 0.0, 0.2458], ["Ge", 0.25, 0.25, 0.2458], ["Ge", 0.0, 0.5, 0.2458], ["Ge", 0.25, 0.75, 0.2458], ["Ge", 0.5, 0.0, 0.2458], ["Ge", 0.75, 0.25, 0.2458], ["Ge", 0.5, 0.5, 0.2458], ["Ge", 0.75, 0.75, 0.2458], ["Ge", 0.125, 0.375, 0.2048], ["Ge", 0.375, 0.125, 0.2048], ["Ge", 0.125, 0.875, 0.2048], ["Ge", 0.375, 0.625, 0.2048], ["Ge", 0.625, 0.375, 0.2048], ["Ge", 0.875, 0.125, 0.2048], ["Ge", 0.625, 0.875, 0.2048], ["Ge", 0.875, 0.625, 0.2048], ["Ge", 0.0, 0.25, 0.1639], ["Ge", 0.25, 0.0, 0.1639], ["Ge", 0.0, 0.75, 0.1639], ["Ge", 0.25, 0.5, 0.1639], ["Ge", 0.5, 0.25, 0.1639], ["Ge", 0.75, 0.0, 0.1639], ["Ge", 0.5, 0.75, 0.1639], ["Ge", 0.75, 0.5, 0.1639], ["Ge", 0.125, 0.125, 0.1229], ["Ge", 0.375, 0.375, 0.1229], ["Ge", 0.125, 0.625, 0.1229], ["Ge", 0.375, 0.875, 0.1229], ["Ge", 0.625, 0.125, 0.1229], ["Ge", 0.875, 0.375, 0.1229], ["Ge", 0.625, 0.625, 0.1229], ["Ge", 0.875, 0.875, 0.1229], ["Ge", 0.0025, 0.0021, 0.0828], ["Ge", 0.2596, 0.2453, 0.0807], ["Ge", 0.9979, 0.5044, 0.0804], ["Ge", 0.2474, 0.7443, 0.0812], ["Ge", 0.5014, 0.998, 0.0872], ["Ge", 0.7493, 0.2493, 0.081], ["Ge", 0.5053, 0.5009, 0.078], ["Ge", 0.7409, 0.7558, 0.0832], ["Ge", 0.1303, 0.3748, 0.0403], ["Ge", 0.4151, 0.1204, 0.0361], ["Ge", 0.1191, 0.8712, 0.0416], ["Ge", 0.3856, 0.6454, 0.0358], ["Ge", 0.6381, 0.3777, 0.0367], ["Ge", 0.878, 0.1263, 0.0419], ["Ge", 0.6077, 0.8999, 0.034], ["Ge", 0.8607, 0.6353, 0.0412], ["Ge", 0.0228, 0.2316, 0.0003], ["Ge", 0.2881, 0.9628, 0.0137], ["Ge", 0.9503, 0.7865, 0.0021], ["Ge", 0.2989, 0.4723, 0.0076], ["Ge", 0.5019, 0.2741, 0.9942], ["Ge", 0.8036, 0.9505, 0.0083], ["Ge", 0.441, 0.8218, 0.9951], ["Ge", 0.7544, 0.512, 0.9922], ["O", 0.184, 0.2344, 0.4467], ["B", 0.9543, 0.3357, 0.8694], ["N", 0.8871, 0.4755, 0.96], ["N", 0.8649, 0.3497, 0.8995], ["N", 0.0104, 0.8125, 0.8913], ["B", 0.6003, 0.166, 0.4594], ["N", 0.0614, 0.2734, 0.8797], ["B", 0.7963, 0.7195, 0.6174], ["N", 0.7294, 0.0169, 0.9664], ["B", 0.3596, 0.6028, 0.9034], ["O", 0.5703, 0.7183, 0.9233], ["N", 0.7632, 0.6577, 0.6525], ["B", 0.1562, 0.0168, 0.7252], ["N", 0.341, 0.0243, 0.8974], ["B", 0.4848, 0.0619, 0.6191], ["B", 0.2471, 0.7082, 0.6401], ["O", 0.8921, 0.2239, 0.6016], ["N", 0.4352, 0.3446, 0.5582], ["B", 0.5385, 0.5372, 0.4732], ["N", 0.0622, 0.9358, 0.732], ["N", 0.5358, 0.2214, 0.7932], ["B", 0.1949, 0.2895, 0.4816], ["B", 0.895, 0.0125, 0.817], ["B", 0.3569, 0.0792, 0.7308], ["N", 0.5149, 0.0697, 0.4609], ["N", 0.6148, 0.4928, 0.756], ["N", 0.6085, 0.7577, 0.5333], ["N", 0.8399, 0.9044, 0.7316], ["B", 0.1644, 0.28, 0.8549], ["B", 0.7223, 0.538, 0.652], ["O", 0.0282, 0.8997, 0.483], ["N", 0.5953, 0.0279, 0.6402], ["N", 0.856, 0.9893, 0.9024], ["B", 0.4867, 0.5067, 0.7678], ["B", 0.6812, 0.0953, 0.6628], ["N", 0.4631, 0.336, 0.8451], ["N", 0.108, 0.4074, 0.6263], ["N", 0.8782, 0.8653, 0.4302], ["B", 0.6628, 0.3767, 0.6057], ["N", 0.2066, 0.3165, 0.5623], ["B", 0.2771, 0.929, 0.6142], ["N", 0.5821, 0.5363, 0.5521], ["O", 0.2506, 0.5058, 0.598], ["B", 0.748, 0.3798, 0.885], ["B", 0.4045, 0.8682, 0.807], ["B", 0.9129, 0.6124, 0.4677], ["B", 0.1405, 0.546, 0.7619], ["N", 0.9974, 0.239, 0.6633], ["B", 0.7913, 0.0714, 0.8763], ["O", 0.1003, 0.7726, 0.8244], ["B", 0.7316, 0.5071, 0.436], ["B", 0.7649, 0.5889, 0.8596], ["B", 0.3457, 0.9589, 0.9349], ["N", 0.6041, 0.5117, 0.4378], ["B", 0.6423, 0.2103, 0.9178], ["O", 0.1449, 0.5434, 0.7219], ["B", 0.1811, 0.5117, 0.6311], ["N", 0.0242, 0.5875, 0.9106], ["N", 0.8001, 0.407, 0.4218], ["B", 0.3359, 0.6708, 0.782], ["N", 0.4515, 0.63, 0.7738], ["N", 0.6142, 0.0175, 0.5201], ["O", 0.2331, 0.631, 0.4528], ["B", 0.4119, 0.9577, 0.8679], ["B", 0.727, 0.7422, 0.8226], ["N", 0.4865, 0.4399, 0.4953], ["B", 0.9327, 0.9117, 0.8859], ["O", 0.1552, 0.3447, 0.8219], ["B", 0.0357, 0.8247, 0.8503], ["B", 0.8105, 0.1252, 0.6985], ["B", 0.9374, 0.8353, 0.4649], ["N", 0.8758, 0.8164, 0.6161], ["B", 0.3783, 0.3044, 0.8732], ["O", 0.1566, 0.7522, 0.7085], ["O", 0.4474, 0.1649, 0.6015], ["B", 0.0594, 0.9847, 0.598], ["N", 0.2651, 0.9985, 0.9627], ["B", 0.5041, 0.4353, 0.5372], ["N", 0.4517, 0.5392, 0.9245], ["N", 0.592, 0.194, 0.9564], ["B", 0.0723, 0.4555, 0.4914], ["N", 0.9522, 0.7042, 0.9557], ["B", 0.1777, 0.085, 0.9616], ["B", 0.6081, 0.8967, 0.6515], ["N", 0.3972, 0.9682, 0.618], ["O", 0.1495, 0.5356, 0.5073], ["N", 0.7638, 0.8951, 0.562], ["B", 0.8616, 0.9093, 0.5898], ["N", 0.4239, 0.8626, 0.9439], ["N", 0.7046, 0.057, 0.703], ["B", 0.2273, 0.204, 0.6974], ["B", 0.1899, 0.3973, 0.5932], ["N", 0.6951, 0.8548, 0.6801], ["B", 0.4, 0.3687, 0.4752], ["B", 0.6243, 0.9114, 0.7994], ["N", 0.2144, 0.6254, 0.7835], ["B", 0.1986, 0.7338, 0.8052], ["N", 0.5747, 0.058, 0.0139], ["N", 0.944, 0.3888, 0.8313], ["N", 0.9205, 0.1036, 0.7154], ["O", 0.2731, 0.9925, 0.7339], ["B", 0.7634, 0.0284, 0.9286], ["N", 0.628, 0.0367, 0.7932], ["B", 0.7426, 0.7348, 0.6843], ["B", 0.5349, 0.1064, 0.7757], ["B", 0.5556, 0.7698, 0.496], ["B", 0.0152, 0.1601, 0.6965], ["O", 0.9767, 0.7412, 0.7416], ["N", 0.7503, 0.4708, 0.8548], ["N", 0.249, 0.5439, 0.8964], ["N", 0.0854, 0.3289, 0.5008], ["N", 0.3938, 0.3673, 0.4326], ["B", 0.7409, 0.9377, 0.7081], ["B", 0.9151, 0.3669, 0.937], ["B", 0.9505, 0.5764, 0.9468], ["O", 0.0599, 0.4728, 0.7785], ["N", 0.6196, 0.2832, 0.5912], ["O", 0.4595, 0.0609, 0.7499], ["O", 0.4951, 0.8788, 0.8793], ["N", 0.9517, 0.7226, 0.4841], ["B", 0.4586, 0.3218, 0.8019], ["N", 0.1917, 0.614, 0.6569], ["O", 0.8069, 0.504, 0.7884], ["N", 0.4214, 0.4071, 0.7763], ["B", 0.8863, 0.2187, 0.6412], ["B", 0.1852, 0.6359, 0.4886], ["O", 0.6438, 0.5509, 0.9581], ["O", 0.2043, 0.2975, 0.674], ["N", 0.1324, 0.1311, 0.7091], ["B", 0.6937, 0.1148, 0.8176], ["B", 0.8372, 0.4532, 0.8221], ["N", 0.0071, 0.2853, 0.9487], ["O", 0.3757, 0.7162, 0.8939], ["B", 0.0009, 0.7162, 0.9174], ["N", 0.2739, 0.225, 0.867], ["B", 0.544, 0.7126, 0.7859], ["B", 0.6757, 0.1306, 0.5179], ["N", 0.7973, 0.6147, 0.4483], ["N", 0.9848, 0.5057, 0.4645], ["N", 0.3136, 0.7844, 0.8004], ["B", 0.4984, 0.2638, 0.5851], ["B", 0.6702, 0.5694, 0.5822], ["O", 0.5268, 0.8656, 0.4753], ["O", 0.3943, 0.3291, 0.9119], ["N", 0.7053, 0.1113, 0.9035], ["B", 0.6974, 0.5562, 0.7806], ["O", 0.7834, 0.7017, 0.7205], ["B", 0.4262, 0.8487, 0.6285], ["B", 0.5802, 0.2954, 0.8548], ["N", 0.1136, 0.108, 0.994], ["B", 0.5568, 0.606, 0.9356], ["B", 0.4708, 0.7908, 0.9095], ["N", 0.694, 0.4699, 0.6847], ["B", 0.7179, 0.994, 0.5436], ["N", 0.3028, 0.7988, 0.6258], ["B", 0.1599, 0.6361, 0.6981], ["B", 0.3181, 0.3249, 0.5406], ["B", 0.0543, 0.402, 0.8097], ["N", 0.5213, 0.8368, 0.7932], ["N", 0.7329, 0.6818, 0.5825], ["N", 0.8051, 0.0828, 0.8364], ["B", 0.9467, 0.1457, 0.5781], ["N", 0.6597, 0.6666, 0.7961], ["N", 0.6995, 0.4892, 0.6133], ["B", 0.1394, 0.5598, 0.9026], ["N", 0.7835, 0.1803, 0.6612], ["N", 0.6252, 0.2231, 0.8231], ["O", 0.026, 0.1918, 0.552], ["N", 0.6435, 0.3144, 0.8918], ["B", 0.4184, 0.4218, 0.9358], ["N", 0.3093, 0.3136, 0.4986], ["N", 0.5201, 0.6488, 0.4894], ["B", 0.6542, 0.474, 0.719], ["O", 0.7691, 0.1087, 0.5425], ["O", 0.34, 0.1793, 0.7095], ["O", 0.9342, 0.0222, 0.7826], ["N", 0.4006, 0.3906, 0.9768], ["B", 0.7027, 0.7817, 0.5591], ["N", 0.9466, 0.0141, 0.5871], ["O", 0.3847, 0.9687, 0.8296], ["B", 0.076, 0.2345, 0.9184], ["B", 0.0993, 0.2794, 0.5403], ["B", 0.0586, 0.7855, 0.4957], ["B", 0.2688, 0.1274, 0.8936], ["B", 0.8652, 0.7825, 0.7333], ["B", 0.9386, 0.9921, 0.7401], ["B", 0.5674, 0.6377, 0.529], ["N", 0.7925, 0.6989, 0.8546], ["B", 0.0979, 0.3123, 0.6545], ["O", 0.1653, 0.7456, 0.5059], ["B", 0.6281, 0.0883, 0.978], ["O", 0.7234, 0.8612, 0.8153], ["N", 0.6308, 0.1821, 0.4202], ["O", 0.6587, 0.2143, 0.4906], ["N", 0.1683, 0.9726, 0.6059], ["O", 0.9613, 0.9307, 0.8448], ["B", 0.548, 0.9797, 0.4875], ["O", 0.1685, 0.1464, 0.9237], ["N", 0.5359, 0.8061, 0.637], ["B", 0.0681, 0.8121, 0.7285]]}, "definitions": "The barrier for holes is the channel's valence edge less the insulator's, and that for electrons is the insulator's conduction edge less the channel's. By our own rule, the glass's valence edge passes over one filled level for every 20 anions, which in oxides usually puts it 0.2 to 0.7 eV under the highest, and with nitrogen can put it further. Its conduction edge passes over up to as many empty levels that are spread over fewer than ten atoms.", "notes_on_the_results": {"why_null": "Most of this design's stacks have no gap, so charge can cross their interfaces and pin the line-up. The mean barriers are left null, as are those of each stack with no gap."}, "run_times": ["r²SCAN and HSE06 on the channel's crystal in our DFT code (8 atoms): 44 s on 16 vCPUs (Intel Xeon).", "melt, quench and vibrations of the glass with PET-MAD, 6 runs (150 atoms): 3,141 to 7,347 s each on 4 vCPUs (AMD EPYC).", "r²SCAN relaxation of the glass in our DFT code, 6 runs (150 atoms): 185 to 853 s each on 16 vCPUs (AMD EPYC, Intel Xeon).", "levels of the glass in our DFT code, once with HSE06 and twice with dielectric-dependent PBE0, 6 runs (150 atoms): 237 to 1,122 s each on 16 vCPUs (AMD EPYC, Intel Xeon).", "melt and quench of the insulator on the channel with PET-MAD, 10 runs (288 atoms): 902 to 2,020 s each on 16 vCPUs (AMD EPYC, Intel Xeon).", "r²SCAN relaxation of the stack in our DFT code, 10 runs (288 atoms): 310 to 717 s each on 16 vCPUs (AMD EPYC, Intel Xeon)."]}